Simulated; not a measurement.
{"formula": "ScMoO4", "space_group": "Pbcn", "property": "lattice thermal conductivity", "of": {"temperature_K": 300}, "method": {"name": "the phonons' Boltzmann equation with three-phonon, four-phonon and isotope scattering but none by spins, and wave-like tunnelling between branches, on forces from r²SCAN+U", "program": "The DFT code, phono3py 4.13 and FourPhonon 1.3, with our own scripts for the force constants", "known_error": "In our test of r²SCAN near 300 K on 44 crystals that are bonded in three dimensions, it lay typically 13% above single crystals' measured values and 50% above polycrystals', and one in ten was off by a factor of 2. None of those was a metal or a magnet, or held hydrogen."}, "notes": ["Those differ slightly, which adds to the error of any difference between the runs, and can by itself fail a check.", "The crystal is taken as perfectly ordered, and any mixing of its elements on one kind of site, as in a solid solution, would usually lower the conductivity, and greatly if their masses differ widely.", "The conductivity is a mean over directions, for the perfect lattice as it is at 0 K, whether or not that survives to this temperature.", "The force constants were fitted to the forces in 56 randomly displaced supercells, with Born charges found by perturbation theory with PBEsol+U, on the crystal as relaxed in that, with a U of 4.38 eV on Mo.", "The forces are those of the antiferromagnetic state that was calculated, at 0 K. Heat that the spins carry is left out, and so is their scattering of phonons. That scattering would lower the lattice's part, above all where the spins are disordered. In our test at 300 K, MnF₂, MnO and MnTe, and NiO and Fe₂O₃ with a U, came out at 0.7 to 1.4 times their measured conductivities, but Cr₂O₃ at 3.4 times.", "The strongest bonds set the cubic forces' share, which says little of a loosely held atom.", "The carriers' medians are weighted by the heat that each mode carries, and that of the free path needn't be the product of the other two. These medians follow whichever modes still carry the heat, so more scattering can raise them.", "Branches are counted from the lowest at each wavevector.", "The phonons' mesh has 315 wavevectors, and a listed mode's share of the heat is that of all its equivalent wavevectors together. The modes nearest Γ also stand for the longer waves that the mesh misses, so their shares, and those of the lowest frequencies, depend on the mesh.", "Tunnelling between branches is in the conductivity, and is left out of the shares of the heat and of the medians.", "The grains' walls are taken to scatter every phonon. The values by axis within one grain have the bulk crystal's tunnelling.", "An element's sites are numbered in the order in which the structure lists them.", "The heat capacity and the diffusivity too are the vibrations' alone.", "Wavevectors q are in the reciprocal axes of the conventional cell.", "The remaining notes are on the crystal's structure and ground state.", "The gap in r²SCAN+U may be too narrow, but a U on Mo or W can also open a gap in a crystal that is really a metal.", "r²SCAN+U can choose the wrong magnetic order, or give one to a crystal that really has none.", "A U can give moments to a compound with one d electron that really has none, as it does the metal SrVO₃, and VO₂, whose ions really pair."], "structure": {"cell": {"a": 4.747, "b": 5.75, "c": 10.144}, "sites": [["Sc", "4a", 0, 0, 0], ["Mo", "4c", 0, 0.3385, 0.25], ["O", "8d", 0.2041, 0.281, 0.0925], ["O", "8d", 0.2389, 0.0553, 0.3263]], "relaxed_in": "r²SCAN+U (U = 2.7 eV on Mo)", "starting_structure": "a calculated one from the Alexandria database"}, "values": {"conductivity_W_per_m_K": 6.5, "conductivity_by_axis_W_per_m_K": {"a": 6.2, "b": 7.0, "c": 6.3}, "isotopically_pure_conductivity_W_per_m_K": 6.6, "conductivity_in_100_nm_grains_W_per_m_K": 4.8, "conductivity_by_axis_within_one_100_nm_grain_W_per_m_K": {"a": 4.4, "b": 5.2, "c": 4.7}, "frequency_below_which_heat_is_carried_in_100_nm_grains_cm-1": {"50%": 102, "90%": 234}, "percent_of_heat_by_the_lowest_three_branches_in_100_nm_grains": 54, "lattice_thermal_diffusivity_mm2_per_s": 2.4, "isochoric_heat_capacity_MJ_per_m3_K": 2.73, "heat_carriers": {"median_free_path_nm": 25, "median_speed_km_per_s": 3.5, "median_lifetime_ps": 6.7, "percent_of_heat_capacity_that_carries_half_the_heat": 0.94}, "frequency_below_which_heat_is_carried_cm-1": {"50%": 78, "90%": 203}, "percent_of_heat_by_frequency_cm-1": {"0 to 50": 22, "50 to 100": 39, "100 to 150": 19, "150 to 200": 9, "200 to 250": 4, "250 to 300": 2, "over 300": 4}, "percent_of_heat_by_branch": {"1": 28, "2": 19, "3": 18, "4": 5, "5": 4, "6": 3, "7 to 72": 23}, "modes_that_carry_the_most_heat": [{"branch": 3, "at": "q = (1/9, 0, 0)", "equivalent_wavevectors": 2, "frequency_cm-1": 55, "speed_km_per_s": 6.8, "lifetime_ps": 26, "percent_of_heat": 3.7}, {"branch": 3, "at": "q = (0, 0, 1/5)", "equivalent_wavevectors": 2, "frequency_cm-1": 52, "speed_km_per_s": 7.3, "lifetime_ps": 22, "percent_of_heat": 2.8}, {"branch": 1, "at": "q = (1/9, 1/7, 1/5)", "equivalent_wavevectors": 8, "frequency_cm-1": 46, "speed_km_per_s": 3.7, "lifetime_ps": 21, "percent_of_heat": 2.6}, {"branch": 1, "at": "q = (1/9, 0, 1/5)", "equivalent_wavevectors": 4, "frequency_cm-1": 36, "speed_km_per_s": 3.4, "lifetime_ps": 39, "percent_of_heat": 2.3}, {"branch": 3, "at": "q = (0, 1/7, 0)", "equivalent_wavevectors": 2, "frequency_cm-1": 58, "speed_km_per_s": 6.9, "lifetime_ps": 14, "percent_of_heat": 2.1}, {"branch": 1, "at": "q = (0, 1/7, 1/5)", "equivalent_wavevectors": 4, "frequency_cm-1": 41, "speed_km_per_s": 3.7, "lifetime_ps": 30, "percent_of_heat": 2.1}, {"branch": 1, "at": "q = (1/9, 1/7, 0)", "equivalent_wavevectors": 4, "frequency_cm-1": 37, "speed_km_per_s": 3.3, "lifetime_ps": 36, "percent_of_heat": 2.1}, {"branch": 2, "at": "q = (1/9, 1/7, 1/5)", "equivalent_wavevectors": 8, "frequency_cm-1": 54, "speed_km_per_s": 3.8, "lifetime_ps": 14, "percent_of_heat": 1.9}], "heat_capacity_weighted_anharmonic_linewidth_percent_of_frequency": 2.2, "cubic_forces_at_classical_thermal_displacements_percent_of_harmonic": 15, "four_phonon_percent_of_heat_carrying_phonons_scattering": 3, "tunnelling_percent_of_conductivity": 10}, "ground_state": {"method": "r²SCAN+U", "program": "dft", "energy_above_hull_meV_per_atom": 37, "magnetic_order": "antiferromagnetic"}, "notes_on_the_results": {"notes": ["The conductivity would be 3% higher without four-phonon scattering, and unchanged in the relaxation-time approximation.", "Our own correction for the longest sound waves, which phono3py's mesh samples poorly, gives 13% of the conductivity.", "Tunnelling isn't calculated again for the mean values without four-phonon scattering, with one isotope of each element and in grains, but is held at 0.63 W/(m K).", "By the fitted force constants, the lowest optical mode at Γ is 95 cm⁻¹, with 62% of its kinetic energy on Sc and 32% on O (18% on O2 and 14% on O1); and the lowest mode of the waves that double the cell, at q = (0, 0, 1/2), is 62 cm⁻¹, moving the atoms mostly along b, with 54% of its kinetic energy on Mo, 26% on O (14% on O2 and 12% on O1) and 20% on Sc.", "A separate calculation of its harmonic spectrum, by frozen waves, found no imaginary mode at its own wavevectors."]}, "run_times": {"this_property": ["Drawing of randomly displaced supercells: 2 s on 4 vCPUs (AMD EPYC).", "r²SCAN+U single point, 4 runs (120 atoms, spin-polarised): from 5.5 min (6 k-points) to 15 min (12 k-points) on 16 vCPUs (AMD EPYC), summing to 33 min.", "r²SCAN+U single point (120 atoms, 6 k-points, spin-polarised): 27 min on 32 vCPUs (Intel Xeon).", "r²SCAN+U single point, 57 runs (spin-polarised): from 63 s (72 atoms, 12 k-points) to 5.1 min (120 atoms, 12 k-points) on 16 vCPUs (AMD EPYC), summing to 1.9 h.", "PBEsol+U single point, 5 runs (24 atoms, spin-polarised): from 25 s (36 k-points) to 84 s (144 k-points) on 4 vCPUs (Intel Xeon), summing to 3.2 min.", "PBEsol+U search for the lowest filling of the orbitals, 2 runs (24 atoms, 12 k-points, spin-polarised, light settings): 23 to 97 s each on 4 vCPUs (Intel Xeon).", "PBEsol+U relaxation (24 atoms, 36 k-points, spin-polarised, 6 steps): 38 s on 4 vCPUs (Intel Xeon 6975P-C).", "PBEsol+U single point with band energies, 3 runs (24 atoms, 144 k-points, spin-polarised): from 76 s (bands at 10 k-points) to 2.1 min (bands at 73 k-points) on 4 vCPUs (Intel Xeon), summing to 4.7 min.", "PBEsol+U DFPT permittivity and Born charges with their ground state (24 atoms, 80 k-points, 320-point k-mesh for the field's response in a reduced basis, spin-polarised): 7.0 min on 16 vCPUs (Intel Xeon).", "phono3py and FourPhonon, phonon Boltzmann transport with three-phonon scattering and randomly sampled four-phonon processes, after a fit of force constants to given forces (24 atoms, 315 three-phonon q-points): 6.5 min on 16 vCPUs (AMD EPYC).", "Together these used 57 vCPU-hours."]}}